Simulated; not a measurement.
{"formula": "Cd0.886Zn0.114Te", "space_group": "F-43m", "property": "random alloy", "of": {"alloy": "Cd1-xZnxTe", "x": 0.114}, "method": {"name": "r²SCAN+rVV10 on a special quasirandom cell of 70 atoms, at 0 K and without the entropy of mixing; the gap is HSE06's without spin–orbit coupling, self-consistent on one k-point, plus what a dense mesh adds in the end members, and with degenerate band edges averaged", "program": "The DFT code, and icet 4.0 for the arrangement", "known_error": "In our tests on 14 alloys of tetrahedral semiconductors, the gap (with spin–orbit coupling, where that was calculated) was on average 0.2 eV narrower than the measured one (mostly at low temperature); and six alloys' interaction parameters lay on average 0.03 eV from those fitted to phase diagrams, usually above."}, "notes": ["The gap with spin–orbit coupling is HSE06's, less the 0.26 eV that the coupling takes from the end members' gaps in r²SCAN+rVV10, in proportion.", "The cell holds only 4 Zn atoms, so it is a rough stand-in for a random alloy, above all for the bowing.", "The distances are means over each shared site's 4 nearest atoms.", "The formation energy is relative to hcp Cd, hcp Zn and trigonal Te.", "Our list of phases has no other structure of this formula, so none was compared."], "structure": {"cell": {"a": 6.465}, "sites": [[{"Cd": 0.886, "Zn": 0.114}, "4a", 0, 0, 0], ["Te", "4c", 0.25, 0.25, 0.25]], "relaxed_in": "r²SCAN+rVV10", "starting_structure": "one between the relaxed CdTe and ZnTe, both begun in the structure of CdTe, which is a measured one from the Crystallography Open Database"}, "values": {"band_gap_eV": 1.63, "band_gap_with_spin_orbit_eV": 1.37, "gap_type": "direct", "valence_top_at": "Γ", "conduction_bottom_at": "Γ", "bowing_at_this_x_eV": 0.24, "end_members_gaps_in_this_structure_eV": {"CdTe": 1.57, "ZnTe": 2.32}, "mixing_energy_meV_per_atom": 3.4, "interaction_parameter_eV_per_shared_site": 0.067, "formation_energy_eV_per_atom": -0.515, "density_g_per_cm3": 5.77, "volume_Å3_per_atom": 33.78, "volume_above_vegards_law_percent": -0.2, "mean_nearest_neighbour_distances_Å": {"Cd–Te": 2.82, "Zn–Te": 2.66}}, "ground_state": {"method": "r²SCAN+rVV10", "program": "dft", "energy_above_hull_meV_per_atom": 3}, "notes_on_the_results": {"notes": ["The structure is the supercell's average, in CdTe's symmetry, and the atoms lie up to 0.22 Å from its sites. A learned potential took the relaxation's first steps, and DFT finished it."]}, "run_times": {"this_property": ["r²SCAN+rVV10 single point, 7 runs (2 atoms): from 3 s (8×8×8 k-mesh) to 13 s (5×5×5 k-mesh) on 4 vCPUs, summing to 52 s.", "r²SCAN+rVV10 relaxation, 2 runs (2 atoms): 12 s (5×5×5 k-mesh, 5 steps) and 14 s (6×6×6 k-mesh, 4 steps) on 4 vCPUs (Intel Xeon).", "r²SCAN+rVV10 relaxation (70 atoms, 2×2×2 k-mesh, 4 steps): 20 min on 16 vCPUs (Intel Xeon).", "r²SCAN+rVV10 single point with band energies, 6 runs (2 atoms): from 2 s (5×5×5 k-mesh, bands at 2 k-points) to 11 s (35 k-points, bands at 5 k-points) on 4 vCPUs, summing to 34 s.", "r²SCAN+rVV10 single point with band energies (70 atoms, 1 k-point, bands at 5 k-points): 3.6 min on 16 vCPUs (AMD EPYC).", "r²SCAN+rVV10+SOC single point with band energies, 4 runs (2 atoms): from 8 s (35 k-points, bands at 5 k-points) to 15 s (5×5×5 k-mesh, bands at 6 k-points) on 4 vCPUs, summing to 49 s.", "The learned potential PET-MAD, first guess at the structure, which DFT may not use (2 atoms): 9 s on 4 vCPUs (Intel Xeon).", "The learned potential PET-MAD, relaxations of the shaken end members, with the choice of their supercell (70 atoms): 24 s on 4 vCPUs (Intel Xeon).", "HSE06 single point with band energies, 4 runs (2 atoms, bands at 5 k-points): from 10 s (6×6×6 k-mesh) to 15 s (35 k-points) on 16 vCPUs, summing to 48 s.", "icet and the learned potential PET-MAD, search for a special quasirandom structure, and its relaxation to start DFT from (70 atoms): 18 s on 4 vCPUs (AMD EPYC).", "HSE06 single point with unfolded bands (70 atoms, 1 k-point, bands at 2 k-points): 32 min on 32 vCPUs (Intel Xeon).", "Together these used 24 vCPU-hours.", "Of these, the runs added for a random alloy's supercell used 24 vCPU-hours.", "Its runs, timed or not, include those on its pure end members."]}}